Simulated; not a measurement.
{"formula": "NaHoP4O12", "space_group": "P2_1/c", "property": "electric field gradients and quadrupole couplings", "method": {"name": "r²SCAN", "program": "our DFT code", "known_error": "In our tests on 74 crystals, 83 quadrupole couplings of various elements lay typically 10% from the measured ones, and within 25% four times in five, though small ones can be far off."}, "notes": ["The gradients are for atoms at rest. Vzz is the tensor's principal value of largest size. A coupling is the size of eQVzz/h, for the isotope's tabulated quadrupole moment Q (Stone, IAEA, INDC(NDS)-0833, 2021). A site's number counts its element's sites in the structure's order.", "Any hyperfine field from the 4f moments of Ho is left out.", "The remaining notes are on the crystal's structure and ground state.", "Ho is calculated as trivalent, with its 4f electrons held in the core, so their moment and levels are left out. Its PAW file is pslibrary's, regenerated with an added f projector that was set by agreement with VASP.", "The gap in r²SCAN is usually too narrow, but the 4f levels that are left out, above all Pr's and Tb's, can really lie inside a wide gap, and make the real one narrower still."], "caution": "Some of these results are doubtful; see the notes after them.", "structure": {"cell": {"a": 7.151, "b": 12.991, "c": 11.957, "beta": 126.04}, "sites": [["Na", "4e", 0.0615, 0.2228, 0.0617], ["Ho", "4e", 0.4636, 0.2189, 0.9766], ["P", "4e", 0.0054, 0.6035, 0.2558], ["P", "4e", 0.1117, 0.6152, 0.7368], ["P", "4e", 0.3455, 0.6291, 0.1969], ["P", "4e", 0.4336, 0.0915, 0.7017], ["O", "4e", 0.0741, 0.5123, 0.792], ["O", "4e", 0.0937, 0.6279, 0.1636], ["O", "4e", 0.1017, 0.1491, 0.8973], ["O", "4e", 0.1936, 0.6109, 0.4071], ["O", "4e", 0.2057, 0.1676, 0.2973], ["O", "4e", 0.2225, 0.689, 0.8538], ["O", "4e", 0.2906, 0.5807, 0.7049], ["O", "4e", 0.3334, 0.7125, 0.1075], ["O", "4e", 0.3474, 0.1637, 0.584], ["O", "4e", 0.3531, 0.5214, 0.1352], ["O", "4e", 0.366, 0.1114, 0.7962], ["O", "4e", 0.4758, 0.1327, 0.151]], "relaxed_in": "r²SCAN", "starting_structure": "a calculated one from the Materials Project"}, "values": {"sites": {"Na": {"Vzz_1e21_V_per_m2": 0.76, "asymmetry": 0.88, "Vzz_axis": "at 58° to its shortest bond (to O)", "isotope": "23Na", "quadrupole_coupling_size_MHz": 1.92, "highest_NQR_line_MHz": 1.07}, "Ho": {"Vzz_1e21_V_per_m2": null}, "P1": {"Vzz_1e21_V_per_m2": -6.75, "asymmetry": 0.55}, "P2": {"Vzz_1e21_V_per_m2": -6.89, "asymmetry": 0.73}, "P3": {"Vzz_1e21_V_per_m2": -7.31, "asymmetry": 0.62}, "P4": {"Vzz_1e21_V_per_m2": -6.95, "asymmetry": 0.61}, "O1": {"Vzz_1e21_V_per_m2": 14.1, "asymmetry": 0.35, "isotope": "17O", "quadrupole_coupling_size_MHz": 8.7, "highest_NQR_line_MHz": 2.55}, "O2": {"Vzz_1e21_V_per_m2": 13.4, "asymmetry": 0.36, "isotope": "17O", "quadrupole_coupling_size_MHz": 8.32, "highest_NQR_line_MHz": 2.43}, "O3": {"Vzz_1e21_V_per_m2": 8.66, "asymmetry": 0.18, "isotope": "17O", "quadrupole_coupling_size_MHz": 5.36, "highest_NQR_line_MHz": 1.6}, "O4": {"Vzz_1e21_V_per_m2": 8.64, "asymmetry": 0.29, "isotope": "17O", "quadrupole_coupling_size_MHz": 5.35, "highest_NQR_line_MHz": 1.58}, "O5": {"Vzz_1e21_V_per_m2": 8.87, "asymmetry": 0.19, "isotope": "17O", "quadrupole_coupling_size_MHz": 5.49, "highest_NQR_line_MHz": 1.64}, "O6": {"Vzz_1e21_V_per_m2": 8.53, "asymmetry": 0.15, "isotope": "17O", "quadrupole_coupling_size_MHz": 5.28, "highest_NQR_line_MHz": 1.58}, "O7": {"Vzz_1e21_V_per_m2": 13.2, "asymmetry": 0.41, "isotope": "17O", "quadrupole_coupling_size_MHz": 8.16, "highest_NQR_line_MHz": 2.37}, "O8": {"Vzz_1e21_V_per_m2": 8.84, "asymmetry": 0.17, "isotope": "17O", "quadrupole_coupling_size_MHz": 5.47, "highest_NQR_line_MHz": 1.63}, "O9": {"Vzz_1e21_V_per_m2": 9.01, "asymmetry": 0.17, "isotope": "17O", "quadrupole_coupling_size_MHz": 5.58, "highest_NQR_line_MHz": 1.66}, "O10": {"Vzz_1e21_V_per_m2": 13.6, "asymmetry": 0.34, "isotope": "17O", "quadrupole_coupling_size_MHz": 8.4, "highest_NQR_line_MHz": 2.46}, "O11": {"Vzz_1e21_V_per_m2": 8.71, "asymmetry": 0.04, "isotope": "17O", "quadrupole_coupling_size_MHz": 5.39, "highest_NQR_line_MHz": 1.62}, "O12": {"Vzz_1e21_V_per_m2": 8.06, "asymmetry": 0.25, "isotope": "17O", "quadrupole_coupling_size_MHz": 4.99, "highest_NQR_line_MHz": 1.48}}}, "ground_state": {"method": "r²SCAN", "program": "our DFT code", "energy_above_hull_meV_per_atom": 0, "magnetic_order_without_4f_moments": "none"}, "notes_on_the_results": {"notes": ["In 10²¹ V/m², Vzz comes out as +11.9 (asymmetry 0.57) at Ho. That isn't given as a value, since the 4f electrons are frozen as a round shell, which leaves out their own gradient.", "Where the asymmetry is near 1, Vzz's sign and axis say little."]}, "run_times": {"this_property": ["Our DFT code, r²SCAN single point with electric field gradients (72 atoms, 48 k-points): 75 s on 16 vCPUs (Intel Xeon)."]}}